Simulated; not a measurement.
{"formula": "SrTiO3", "space_group": "Pm-3m", "property": "a dopant's or impurity's charge states, levels and formation energy", "of": {"defect": "interstitial Si"}, "series": ["Guests between the atoms in SrTiO3 (Pm-3m)", "Si between the atoms in different crystals"], "results": {"r²SCAN": {"method": {"name": "r²SCAN supercell at one k-point, searched from several starting structures in PBEsol, corrected for its size, and set against HSE06's band edges, with the energies of the states that are stable or nearly so from a larger supercell of 130 atoms", "program": "VASP 6.6.1 for the supercells and the alignment of the band edges, and our DFT code for the host's permittivities, gap in HSE06 and competing phases, with our own scripts for the search, the relaxations and the size correction", "known_error": "As it's run here, against 10 measured levels of interstitials (all in Si or Ge), this method was 0.08 eV off on average, or 7% of the gap (18% at worst), where guessing mid-gap is 27% off. Any that it didn't find in the gap (2) count as at its edge. That passed our mark. The tests of the method as it's run here weren't blind: the calculation, and our rules for which values count, were refined after results on those cases had been seen, though nothing was fitted to them. Formation energies were checked only for 8 interstitial 3d metals in Si, and were 0.43 eV (16%) from measured ones on average, and mostly too low.", "formation_energies": "They are VASP's, all lowered by 0.33 eV, which is our DFT code's difference from it on single points at a charge of +4, each with its own elements. That is because VASP's PAW files here are lighter. The codes' difference can change with the guest's valence and bonds, so at another charge most of that shift may not apply."}, "values": {"host_band_gap_in_HSE06_eV": 3.33, "stable_charges": [4, 3, 2, 1, 0], "further_charges_may_be_stable": true, "transition_levels": [{"charges": "+4/+3", "rests_on": "a hydrogen-like model with r²SCAN's band mass", "above_valence_band_eV": 3.31, "below_conduction_band_eV": 0.02, "kind": "shallow donor"}, {"charges": "+3/+2", "rests_on": "a hydrogen-like model with r²SCAN's band mass", "above_valence_band_eV": 3.32, "below_conduction_band_eV": 0.01, "kind": "shallow donor"}, {"charges": "+2/+1", "rests_on": "a hydrogen-like model with r²SCAN's band mass", "above_valence_band_eV": 3.33, "below_conduction_band_eV": 0.0, "kind": "shallow donor"}, {"charges": "+1/0", "rests_on": "a hydrogen-like model with r²SCAN's band mass", "above_valence_band_eV": 3.33, "below_conduction_band_eV": 0.0, "kind": "shallow donor"}], "formation_energy_with_fermi_level_at_valence_band_top_eV": {"+4": -8.12, "+3": -4.8, "+2": -1.48, "+1": 1.85, "0": 5.18}, "formation_energy_with_fermi_level_in_mid_gap_eV": -1.45, "growth_for_these_energies": {"favours_the_defect": "most", "chemical_potentials_from_elements_at_0_K_eV": {"Si": -0.34}, "in_equilibrium_with": ["solid TiSi from the Materials Project", "solid SrSiO₃ from the Materials Project"]}}, "bader_charges": {"method": "Bader's partition of r²SCAN's density in our DFT code, on VASP's structures and spins, in units of e. They are usually much smaller than formal charges.", "by_the_cell's_charge": {"+4": {"guest": 3.26, "nearest_neighbours": [{"element": "O", "count": 4, "mean_charge": -1.55, "in_the_perfect_crystal": -1.32}]}}}, "second_code": {"method": "Our DFT code repeated the stable states in r²SCAN as single points on VASP's structures and spins, with its own PAW files and its own energies of the elements. It then searched each for a lower electronic state, with the spin free and the atoms held. The structures, the band edges, any change in a larger supercell and any hydrogen-like estimate are taken from the first calculation, so those aren't checked.", "formation_energy_from_the_elements_in_mid_gap": {"dft_eV": -1.79, "difference_as_percent": -22.7}, "search_by_charge": {"+4": "It found no state more than 0.05 eV lower."}}}, "HSE06": {"method": {"name": "HSE06 supercell at one k-point, with the atoms relaxed from where r²SCAN left them after a search in PBEsol, and corrected for its size, with r²SCAN's changes of energy in a larger supercell of 130 atoms", "program": "Our DFT code, after the semilocal runs in VASP 6.6.1, with our own scripts for the search, the relaxations and the size correction", "known_error": "As it's run here, against 9 measured levels of interstitials (all in Si or Ge), this method was 0.13 eV off on average, or 12% of the gap (28% at worst), where guessing mid-gap is 26% off. Any that it didn't find in the gap (2) count as at its edge. That missed our pass mark, since it lacked over a fifth of the levels. It gave no value for 1 more. The tests of the method as it's run here weren't blind: the calculation, and our rules for which values count, were refined after results on those cases had been seen, though nothing was fitted to them."}, "values": {"host_band_gap_eV": 3.33, "stable_charges": [4, 3, 2, 1, 0], "further_charges_may_be_stable": true, "transition_levels": [{"charges": "+4/+3", "rests_on": "a hydrogen-like model with r²SCAN's band mass", "above_valence_band_eV": 3.31, "below_conduction_band_eV": 0.02, "kind": "shallow donor"}, {"charges": "+3/+2", "rests_on": "a hydrogen-like model with r²SCAN's band mass", "above_valence_band_eV": 3.33, "below_conduction_band_eV": 0.0, "kind": "shallow donor"}, {"charges": "+2/+1", "rests_on": "a hydrogen-like model with r²SCAN's band mass", "above_valence_band_eV": 3.33, "below_conduction_band_eV": 0.0, "kind": "shallow donor"}, {"charges": "+1/0", "rests_on": "a hydrogen-like model with r²SCAN's band mass", "above_valence_band_eV": 3.33, "below_conduction_band_eV": 0.0, "kind": "shallow donor"}]}}, "DD-RSH-CAM": {"method": {"name": "DD-RSH-CAM supercell at one k-point, with the atoms relaxed from where r²SCAN left them after a search in PBEsol, and corrected for its size, with r²SCAN's changes of energy in a larger supercell of 130 atoms", "program": "Our DFT code, after the semilocal runs in VASP 6.6.1, with our own scripts for the search, the relaxations and the size correction", "known_error": "As it's run here, against 9 measured levels of interstitials (all in Si or Ge), this method was 0.23 eV off on average, or 20% of the gap (54% at worst), and mostly too high, where guessing mid-gap is 26% off. Any that it didn't find in the gap (2) count as at its edge. That missed our pass mark, since it lacked over a fifth of the levels. It gave no value for 1 more. The tests of the method as it's run here weren't blind: the calculation, and our rules for which values count, were refined after results on those cases had been seen, though nothing was fitted to them."}, "values": {"host_band_gap_eV": 4.27, "stable_charges": [4, 3, 2, 1, 0], "further_charges_may_be_stable": true, "transition_levels": [{"charges": "+4/+3", "rests_on": "a hydrogen-like model with r²SCAN's band mass", "above_valence_band_eV": 4.25, "below_conduction_band_eV": 0.02, "kind": "shallow donor"}, {"charges": "+3/+2", "rests_on": "a hydrogen-like model with r²SCAN's band mass", "above_valence_band_eV": 4.27, "below_conduction_band_eV": 0.0, "kind": "shallow donor"}, {"charges": "+2/+1", "rests_on": "a hydrogen-like model with r²SCAN's band mass", "above_valence_band_eV": 4.27, "below_conduction_band_eV": 0.0, "kind": "shallow donor"}, {"charges": "+1/0", "rests_on": "a hydrogen-like model with r²SCAN's band mass", "above_valence_band_eV": 4.27, "below_conduction_band_eV": 0.0, "kind": "shallow donor"}]}}}, "formation_energy_from_the_elements_in_mid_gap": {"about": "The guest comes from its element at 0 K, and any atom that it replaces returns to its own, so no compound limits their chemical potentials. The Fermi level is in the middle of HSE06's gap, and each method has its own lowest charge there. The elements have r²SCAN's structures and magnetic orders in each method, but for weak moments and moves worth under 0.05 eV, and any change that r²SCAN found in a larger supercell is added in each. Unless it's noted otherwise, the r²SCAN and rev-vdW-DF2 values are VASP's, shifted by our DFT code's difference from it on single points in r²SCAN. The HSE06 value comes from the same code and supercells as its levels, with no dispersion forces. The rev-vdW-DF2 value comes from single points in VASP on r²SCAN's structures and spins, at each charge within 0.5 eV of the lowest in r²SCAN. HSE06's and rev-vdW-DF2's formation energies haven't been checked against measurements. The shift of VASP's values is 0.33 eV downwards.", "r²SCAN": {"program": "VASP, shifted towards our DFT code", "charge": 4, "energy_eV": -1.79}, "HSE06": {"program": "our DFT code", "charge": 4, "energy_eV": -2.11, "by_charge_with_fermi_level_at_valence_band_top_eV": {"+4": -8.77}}, "rev-vdW-DF2": {"program": "VASP, shifted towards our DFT code", "charge": 4, "energy_eV": -1.44}, "agreement": {"on_the_sign": "they agree", "spread_eV": 0.67, "spread_as_percent_of_the_mean_size": 38}}, "explaining_quantities": {"about": "These are for the first supercell, and the charges that came out stable, except those whose energy is only an estimate. Each functional relaxes from the last one's structure, and stops once it's predicted to gain under 8 meV more (16 in r²SCAN, after its first step), so distances may be a few hundredths of an Å off its own minimum, or still the last one's. One k-point can split bonds that should be equal, by as much as 6% for a soft centre in a narrow gap, and so a splitting of that size doesn't show a real distortion. A guest's move off its site may be false too. Orbitals are Kohn–Sham ones at the supercell's one k-point, which misses the band edges, and count from that functional's own valence-band top with no correction for the cell's charge, so they aren't transition levels. The nearest atoms needn't all be bonded.", "host_band_edges_on_r²SCAN's_structure_with_the_mean_potentials_aligned": {"r²SCAN": {"valence_band_top_eV": 0.0, "conduction_band_bottom_eV": 2.24}, "HSE06": {"valence_band_top_eV": -0.7, "conduction_band_bottom_eV": 2.63}}, "r²SCAN": {"moments_and_shares": "within VASP's atomic spheres", "by_charge": {"+4": {"nearest_atoms_Å": {"O": [1.6, 1.62, 1.62, 1.67]}, "largest_move_of_a_host_atom_Å": 0.92, "the_cell's_moment_μB": 0, "highest_filled_orbital": {"eV": -0.4, "percent_on_the_guest": 0}, "lowest_empty_orbital": {"eV": 2.55, "percent_on_the_guest": 0}}}}, "HSE06": {"moments_and_shares": "Hirshfeld's and Voronoi's, in our DFT code", "by_charge": {"+4": {"nearest_atoms_Å": {"O": [1.6, 1.62, 1.62, 1.66]}, "largest_move_of_a_host_atom_Å": 0.94, "the_cell's_moment_μB": 0, "highest_filled_orbital": {"eV": -0.42, "percent_on_the_guest": 0}, "lowest_empty_orbital": {"eV": 3.75, "percent_on_the_guest": 0}}}}, "DD-RSH-CAM": {"moments_and_shares": "Hirshfeld's and Voronoi's, in our DFT code", "by_charge": {"+4": {"nearest_atoms_Å": {"O": [1.59, 1.61, 1.61, 1.65]}, "largest_move_of_a_host_atom_Å": 0.95, "the_cell's_moment_μB": 0, "highest_filled_orbital": {"eV": -0.41, "percent_on_the_guest": 0}, "lowest_empty_orbital": {"eV": 4.7, "percent_on_the_guest": 0}}}}}, "structure": {"host": {"relaxed_in": "r²SCAN", "relaxed_by": "our DFT code", "cell": {"a": 3.907}, "sites": [["Sr", "1a", 0, 0, 0], ["Ti", "1b", 0.5, 0.5, 0.5], ["O", "3c", 0, 0.5, 0.5]], "starting_structure": "a measured one from the Crystallography Open Database"}, "defect_in_r²SCAN": {"supercell_vectors_Å": [[3.907, 7.813, 3.907], [3.907, 3.907, -7.813], [-3.907, 7.813, -3.907]], "the_16_nearest_atoms_from_the_guest_by_charge_Å": {"+4": [["O", 0.75, 1.37, -0.32], ["O", 0.06, -0.74, -1.44], ["O", 0.73, -0.79, 1.22], ["O", -1.23, 0.63, 0.93], ["Ti", 0.51, 1.37, 1.9], ["Sr", -2.3, -1.09, -0.49], ["Ti", 0.36, 1.22, -2.42], ["Sr", 2.65, -0.91, -0.43], ["O", -1.6, 1.18, -2.2], ["O", 0.34, -3.07, -0.31], ["O", 2.32, 1.35, 1.89], ["Ti", 0.4, -2.87, 1.58], ["O", 2.29, 0.87, -2.43], ["Sr", -1.64, 3.04, -0.38], ["O", -1.64, -2.68, 1.55], ["O", 0.09, 3.09, 1.76]]}}}, "notes": {"on all the methods": ["The perfect crystal gains by a distortion that a defect or a carrier set off in another calculation, so it is probably unstable at 0 K. These numbers count from the undistorted form, and a state whose cell has taken up that distortion comes out too low.", "Charges from +4 to 0 were calculated, in a supercell of 60 atoms whose images lie 9.6 Å apart. There, at one mean-value k-point, away from Γ, VASP relaxed 35 defect structures with PBEsol, and then, with r²SCAN, the best at each charge that the defect held. A relaxation stops, often at its first step in the second functional, once it is predicted to gain under 4 meV more in the first or 8 meV in the second (16 after its first step), and that gain is counted. One that runs out of steps may have up to 50 meV left. The size correction (after Kumagai and Oba) uses a static permittivity taken as over 200. In our DFT code's perturbation theory with r²SCAN a polar vibration is imaginary, at 91i cm⁻¹, so the crystal has no static permittivity of its own, and that vibration is taken as real and very soft. Of the structures in PBEsol, 12 began from random places, at a charge of +4. Where PBEsol left other forms near the best there, the lowest few were relaxed in r²SCAN too. Last, three in PBEsol began from the best structure of a nearby charge. That stage, with its finds carried to nearby charges, lowered the first supercell's own state by 0.16 eV at +4.", "No run was made at a negative charge, since the search stops where PBEsol shows no level of the defect's own for more electrons, so such a state isn't ruled out.", "Only its likeliest places and some random ones were calculated, so a lower one may have been missed.", "A guest that takes a host atom's site, and leaves that atom between the others, can count as this defect too, but the search often misses such forms. The values aren't compared with those of the two as separate defects, which may cost less.", "Only the nearest neighbours are listed, so longer bonds may be left out.", "Every value leaves out spin–orbit coupling, which in r²SCAN narrows the host's gap by 0.02 eV (1%).", "The host was relaxed with its symmetry kept. On a coarser k-mesh that both codes took, VASP's gap with the supercell's PAW files differs from our DFT code's in HSE06 by −0.077 eV (−2.3%), and in DD-RSH-CAM by −0.089 eV (−2.1%). The conduction-band bottom is set by our DFT code's gap, so depths below it from VASP's cells would change by as much against VASP's own.", "DD-RSH-CAM's share of exact exchange comes from the electronic permittivity in r²SCAN, and wasn't made self-consistent. Fitted to the screening in the random-phase approximation on r²SCAN's bands, its inverse range is 1.43 Å⁻¹.", "The search can still miss a lower structure. In 91 settled defects of a random sample, twelve further random starting structures at each charge that they held lowered the least energy at some Fermi level by over 0.1 eV in 11, in r²SCAN's first supercell. The median of those falls was 0.4 eV (17% of the gap), and the largest 1.9 eV. Counting unstable charges too, 27 of 424 states fell by over 0.1 eV. This record's values include no such further random structures.", "At a charge of +4, the stage with random starts replaced the search's earlier state, for a gain of under 0.5 eV. That earlier state didn't go on to any larger supercell or hybrid, where it could be the lower. ", "To scale any error here, 0.1 eV is 3% of this crystal's gap in HSE06. The tests and other runs of ours that the methods' notes cite mostly used earlier builds of the programs."], "on r²SCAN": ["Aligned by the mean electrostatic potential, HSE06's valence-band top lies 0.70 eV below r²SCAN's, and its conduction-band bottom 0.39 eV above r²SCAN's, whose gap is 2.24 eV with the supercell's settings. Unless it is said below, a deep level stays put while those edges move, so its depth changes by that edge's shift.", "With r²SCAN, VASP also relaxed the states that are stable or nearly so in a larger supercell, of 130 atoms whose images lie 12.4 Å apart, and corrected them likewise. That changed their energies by −0.35 eV at +4. The results include those changes, while the structures are the first cell's. Any other charge takes the change of the nearest one that was repeated. Counting from the valence-band top, the first cell alone gave (+4/+3) shallow, about 0.016 eV from the conduction-band bottom by a hydrogen-like model; (+3/+2) shallow, under 0.01 eV from the conduction-band bottom by a hydrogen-like model; (+2/+1) shallow, under 0.01 eV from the conduction-band bottom by a hydrogen-like model; (+1/0) shallow, under 0.01 eV from the conduction-band bottom by a hydrogen-like model. A still larger cell might move the formation energy by up to as much again, either way.", "The level (+4/+3) is shallow: no deeper state of its electron was found by a search that began in PBEsol, and a hydrogen-like model with a calculated band mass of 0.89 free-electron masses binds it by roughly 0.016 eV. The level (+3/+2) is shallow: no deeper state of its electron was found by a search that began in PBEsol, and a hydrogen-like model with a calculated band mass of 0.89 free-electron masses binds it by under 0.01 eV. The level (+2/+1) is shallow: no deeper state of its electron was found by a search that began in PBEsol, and a hydrogen-like model with a calculated band mass of 0.89 free-electron masses binds it by under 0.01 eV. The level (+1/0) is shallow: no deeper state of its electron was found by a search that began in PBEsol, and a hydrogen-like model with a calculated band mass of 0.89 free-electron masses binds it by under 0.01 eV.", "At a charge of +4, it has 4 O at 1.60 to 1.67 Å, and 2 O atoms have moved 0.9 Å towards it.", "From its element at 0 K, whatever else that would form, it costs 0.34 eV less.", "O₂ is taken as no richer than at 1000 K and 1 bar, and all else is at 0 K. With the Fermi level less than 2.03 eV above the valence-band top its energy is below zero, so it would form until it had pushed the Fermi level back.", "In such a compound of Ti, HSE06's gap may be too wide as well as too narrow, and the levels' depths err with it. The edges' error also passes into the formation energies of charged states, and of those with a shallow or localised carrier.", "The chemical potentials rest on energies at 0 K in r²SCAN, by our DFT code, of the elements, the host and any competing phases, each relaxed within its symmetry and searched for lower magnetic states in small cells. Those phases were picked from lists of known and predicted crystals by earlier calculations and learned potentials' estimates, so one may have been missed. Unmeasured cells that seem to be only the host with a little of the guest weren't counted."], "on HSE06": ["Our DFT code then relaxed the perfect cell and four of the defect's structures in HSE06, on the same lattice. The perfect cell's atoms hardly moved. The valence-band top is the perfect cell's highest level, moved by HSE06's step from its k-point to the true top, and the gap of 3.3 eV is HSE06's by our DFT code.", "At each structure's end our DFT code searched for a lower electronic state, with the net spin free. The atoms were held in that search, so it can miss a state that is lower only once they have moved. For the states that count it found none more than 0.03 eV lower.", "With r²SCAN, VASP also relaxed the states that are stable or nearly so in a larger supercell, of 130 atoms whose images lie 12.4 Å apart, and corrected them likewise. That changed their energies by −0.35 eV at +4. HSE06 wasn't run in that cell, and its energies at those charges are given the same changes. Any other charge takes the change of the nearest one that was repeated.", "As the Fermi level rises through the gap, the defect's charge goes from +4 to +3, then +2, then +1, then 0. (+4/+3) is shallow: no deeper state of its electron was found, and a hydrogen-like model with a calculated band mass of 0.89 free-electron masses binds it by roughly 0.016 eV. (+3/+2) is shallow: no deeper state of its electron was found, and a hydrogen-like model with a calculated band mass of 0.89 free-electron masses binds it by under 0.01 eV. (+2/+1) is shallow: no deeper state of its electron was found, and a hydrogen-like model with a calculated band mass of 0.89 free-electron masses binds it by under 0.01 eV. (+1/0) is shallow: no deeper state of its electron was found, and a hydrogen-like model with a calculated band mass of 0.89 free-electron masses binds it by under 0.01 eV. No negative state was found to be stable in the gap.", "Counting from the valence-band top, the study from r²SCAN's energies, in the same gap, has (+4/+3) shallow, about 0.016 eV from the conduction-band bottom by a hydrogen-like model; (+3/+2) shallow, under 0.01 eV from the conduction-band bottom by a hydrogen-like model; (+2/+1) shallow, under 0.01 eV from the conduction-band bottom by a hydrogen-like model; (+1/0) shallow, under 0.01 eV from the conduction-band bottom by a hydrogen-like model.", "At a charge of +4, it has 4 O at 1.60 to 1.66 Å, and 2 O atoms have moved 0.9 Å towards it.", "The defect's own relaxation in HSE06 gained 0.09 eV at +4, 0.26 eV at +3 and 0.12 eV at +2.", "A shallow level's depth isn't the hybrid's own, since the model takes the mass and permittivity that the study in r²SCAN used. In such a compound of Ti, HSE06's gap may be too wide as well as too narrow, and the levels' depths err with it."], "on DD-RSH-CAM": ["Our DFT code then relaxed the perfect cell and four of the defect's structures in DD-RSH-CAM, on the same lattice. The perfect cell's atoms hardly moved. The valence-band top is the perfect cell's highest level, moved by DD-RSH-CAM's step from its k-point to the true top, and the gap of 4.3 eV is DD-RSH-CAM's by our DFT code. DD-RSH-CAM's share of exact exchange falls from 100% at short range to 18% at long range, which is the inverse of the crystal's electronic permittivity, and is half way between at 0.3 Å. Where a band edge is made of d levels whose shell isn't full, DD-RSH-CAM's gap can be far too wide: by 1 to 3 eV in the monoxides from MnO to NiO (Liu et al., 2020, J. Phys.: Condens. Matter 32, 015502). In our tests it is 0.7 eV too wide in TiO₂, whose shell is empty, and in LiCoO₂, whose cobalt has no moment, it is 6.5 eV where HSE06 gives 4.2.", "At each structure's end our DFT code searched for a lower electronic state, with the net spin free. The atoms were held in that search, so it can miss a state that is lower only once they have moved. For the states that count it found none more than 0.03 eV lower.", "With r²SCAN, VASP also relaxed the states that are stable or nearly so in a larger supercell, of 130 atoms whose images lie 12.4 Å apart, and corrected them likewise. That changed their energies by −0.35 eV at +4. DD-RSH-CAM wasn't run in that cell, and its energies at those charges are given the same changes. Any other charge takes the change of the nearest one that was repeated.", "As the Fermi level rises through the gap, the defect's charge goes from +4 to +3, then +2, then +1, then 0. (+4/+3) is shallow: no deeper state of its electron was found, and a hydrogen-like model with a calculated band mass of 0.89 free-electron masses binds it by roughly 0.016 eV. (+3/+2) is shallow: no deeper state of its electron was found, and a hydrogen-like model with a calculated band mass of 0.89 free-electron masses binds it by under 0.01 eV. (+2/+1) is shallow: no deeper state of its electron was found, and a hydrogen-like model with a calculated band mass of 0.89 free-electron masses binds it by under 0.01 eV. (+1/0) is shallow: no deeper state of its electron was found, and a hydrogen-like model with a calculated band mass of 0.89 free-electron masses binds it by under 0.01 eV. No negative state was found to be stable in the gap.", "Counting from the valence-band top, the study from r²SCAN's energies, in HSE06's gap of 3.3 eV, has (+4/+3) shallow, about 0.016 eV from the conduction-band bottom by a hydrogen-like model; (+3/+2) shallow, under 0.01 eV from the conduction-band bottom by a hydrogen-like model; (+2/+1) shallow, under 0.01 eV from the conduction-band bottom by a hydrogen-like model; (+1/0) shallow, under 0.01 eV from the conduction-band bottom by a hydrogen-like model.", "At a charge of +4, it has 4 O at 1.59 to 1.65 Å, and 2 O atoms have moved 0.9 Å towards it.", "At a charge of +2 it can rearrange, but the best such structure that was found misses being stable by 0.15 eV where it comes nearest: it has 3 O at 1.67 to 1.75 Å, and one Sr atom has moved 0.9 Å away from it.", "The defect's own relaxation in DD-RSH-CAM gained 0.16 eV at +4, 0.76 eV at +3 and 0.21 eV at +2.", "A shallow level's depth isn't the hybrid's own, since the model takes the mass and permittivity that the study in r²SCAN used."]}, "run_times": ["HSE06 single point, with a search for lower states, in our DFT code (60 atoms): 207 s on 8 vCPUs (AMD EPYC).", "HSE06 relaxation, with a search for lower states, in our DFT code, 5 runs (60 to 61 atoms): 83 to 1,935 s each on 8 vCPUs (AMD EPYC, Intel Xeon).", "HSE06 band edges of the host in our DFT code (5 atoms): 6 s on 16 vCPUs (AMD EPYC).", "DD-RSH-CAM single point, with a search for lower states, in our DFT code (60 atoms): 386 s on 8 vCPUs (AMD EPYC).", "DD-RSH-CAM relaxation, with a search for lower states, in our DFT code, 6 runs (60 to 61 atoms): 120 to 5,325 s each on 8 vCPUs (AMD EPYC, Intel Xeon).", "DD-RSH-CAM band edges of the host in our DFT code (5 atoms): 7 s on 16 vCPUs (AMD EPYC).", "HSE06 single point of a reference in our DFT code (2 atoms): 11 s on 8 vCPUs (AMD EPYC).", "r²SCAN single point, with a search for lower states, in our DFT code, 2 runs (60 to 61 atoms): 43 to 92 s each on 8 vCPUs (AMD EPYC, Intel Xeon).", "r²SCAN single point of a reference in our DFT code (2 atoms): 3 s on 8 vCPUs (AMD EPYC)."]}